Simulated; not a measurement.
{"formula": "Zn3Te2Se", "space_group": "Cc", "property": "point defect", "of": {"defect": "Al on Zn's site", "site": ["Zn", "4a", 0, 0.0751, 0]}, "method": {"name": "r²SCAN+rVV10 supercell at one k-point, searched from several starting structures in PBEsol, corrected for its size, and set against HSE06's band edges", "program": "VASP 6.6.1, with our DFT code for the band edges and the permittivity, and pydefect 0.10.1 for the correction", "known_error": "Twenty donors' levels were 0.15 eV from measured ones on average, but the seven deeper than 0.1 eV were 0.4 off and the worst 1.4; formation energies were 0.5 eV off for Schottky and Frenkel pairs, nearly all in halides, and a like calculation of neutral oxygen vacancies was 0.8 eV off."}, "notes": ["Charges from +1 to −1 were calculated, in a supercell of 48 atoms whose images lie 11.1 Å apart. There, at one mean-value k-point, away from Γ, VASP relaxed 14 defect structures with PBEsol, and then, with r²SCAN+rVV10, the best at each charge that the defect held. A relaxation stops, often at its first step in the second functional, once it is predicted to gain under 4 meV more in the first or 8 meV in the second, and that gain is counted. One that runs out of steps may have up to 50 meV left. The size correction (after Kumagai and Oba) uses a static permittivity of 10.1 to 10.2 by axis. Of three sites it is on the one that is lowest at a charge of +1, by 0.00 and 0.01 eV in PBEsol. Its other charges were started only there, and on another site its levels may differ.", "Only the nearest neighbours are listed, so longer bonds may be left out.", "The remaining notes are on the crystal's structure and ground state.", "The gap in r²SCAN+rVV10 is typically 20 to 30% too narrow, by our tests.", "With spin–orbit coupling a gap in r²SCAN+rVV10 is usually too narrow, so it needn't be nearer the real one than the gap without."], "structure": {"cell": {"a": 7.269, "b": 12.589, "c": 7.265, "beta": 109.43}, "sites": [["Zn", "4a", 0, 0.0751, 0], ["Zn", "4a", 0.0044, 0.2396, 0.5187], ["Zn", "4a", 0.0268, 0.4165, 0.0199], ["Te", "4a", 0.3847, 0.0846, 0.1374], ["Te", "4a", 0.3854, 0.253, 0.6371], ["Se", "4a", 0.3853, 0.42, 0.1382]], "relaxed_in": "r²SCAN+rVV10", "starting_structure": "a calculated one from the Alexandria database"}, "values": {"host_band_gap_eV": 2.23, "stable_charges": [1, 0], "transition_levels": [{"charges": "+1/0", "above_valence_band_eV": 2.21, "below_conduction_band_eV": 0.02, "kind": "shallow donor"}], "formation_energy_with_fermi_level_at_valence_band_top_eV": {"+1": -0.81, "0": 1.4, "-1": 3.8}, "formation_energy_with_fermi_level_in_mid_gap_eV": 0.3, "growth_for_these_energies": {"favours_the_defect": "most", "chemical_potentials_from_elements_at_0_K_eV": {"Al": -0.1, "Zn": 0.0}, "in_equilibrium_with": ["the phases into which the crystal would decompose, in its place", "elemental Zn", "solid ZnSe from the Materials Project", "solid ZnAl₂Se₄ from the Materials Project"]}}, "ground_state": {"method": "r²SCAN+rVV10", "program": "our DFT code", "energy_above_hull_meV_per_atom": 13, "magnetic_order": "none"}, "notes_on_the_results": {"notes": ["Aligned by the mean electrostatic potential, HSE06's valence-band top lies 0.27 eV below r²SCAN+rVV10's, and its conduction-band bottom 0.24 eV above r²SCAN+rVV10's, whose gap is 1.72 eV with the supercell's settings. These values leave out spin–orbit coupling, which narrows the ground state's gap by 0.21 eV. Unless it is said below, a deep level stays put while those edges move, so its depth changes by that edge's shift.", "The level (+1/0) is shallow: no deeper state of its electron was found by a search that began in PBEsol, and a hydrogen-like model with a calculated band mass of 0.13 free-electron masses binds it by roughly 0.017 eV. No negative state was found to be stable in the gap (though the crossing (+1/−1) lies only 0.08 eV inside the conduction band).", "At a charge of +1, it has 2 Se at 2.45 Å and 2 Te at 2.65 Å, where Zn had 2 Se at 2.47 Å and 2 Te at 2.64 Å.", "At a charge of −1 it or the atoms near it can rearrange, but the best such structure that was found misses being stable by 0.17 eV where it comes nearest: it has 2 Se at 2.58 to 2.62 Å, 2 Zn at 2.67 to 3.14 Å and 1 Te at 2.77 Å, where Zn had 2 Se at 2.47 Å and 2 Te at 2.64 Å (of which 1 Te is now 3.90 Å away), and lies 1.5 Å off the site.", "These energies put the crystal 13 meV per atom above its competing phases of other formulas, which is within the functional's error, so it is taken as level with them, which narrows the chemical potentials' range or fixes them.", "With the Fermi level less than 0.81 eV above the valence-band top its energy is below zero, so it would form until it had pushed the Fermi level back."]}, "run_times": {"this_property": ["Our DFT code, r²SCAN single point, 2 runs (12 atoms): 22 s (5×5×5 k-mesh) and 29 s (36 k-points) on 4 vCPUs.", "Our DFT code, r²SCAN single point with band energies, 2 runs (12 atoms, 36 k-points): 11 s (bands at 83 k-points) and 11 s (bands at 19 k-points) on 16 vCPUs (AMD EPYC).", "Our DFT code, r²SCAN single point with band energies (12 atoms, 4×4×4 k-mesh, bands at 4 k-points): 25 s on 4 vCPUs (AMD EPYC).", "Our DFT code, HSE06 single point with band energies (12 atoms, 36 k-points, bands at 2 k-points): 2.5 min on 16 vCPUs (AMD EPYC).", "Our DFT code, r²SCAN DFPT Γ-point phonons, permittivity and Born charges with their ground state (12 atoms, 60 k-points, 5×5×5 k-mesh for the density and further k-points of its own for the field's response): 3.7 min on 16 vCPUs (AMD EPYC).", "pydefect, finite-size charge corrections, 16 runs: 1 to 3 s each on 4 vCPUs (AMD EPYC), summing to 35 s.", "Its runs, timed or not, include those on the perfect crystal, and any on an element, but not those behind its hull of competing phases."]}}